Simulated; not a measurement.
{"formula": "C32H26Mn2N4O10", "space_group": "P-1", "property": "relaxed structure and formation energy", "method": {"name": "r²SCAN+rVV10", "program": "dft", "known_error": "On molecular and organic crystals with hydrogen in our tests, none with a Hubbard U, it put 14 formation energies 0.1 eV per atom below their measured enthalpies, and made volumes 5% too small, on average. Its competing phases and elements may have used one too. Put on one zero, their energies agreed within 0.13 meV per atom in nine of ten, but about one magnetic run in fifty ended in another state."}, "notes": ["The hull is built from a list of measured and predicted phases of these elements, in the same method. Most of those were relaxed by a learned potential and then loosely by DFT, which in a few left the potential's cell as it was.", "The formula unit of a net moment is MnC₁₆O₅N₂H₁₃.", "In our tests the cohesive energies of 22 transition metals missed by 0.4 eV per atom on average, and a compound carries its elements' errors in proportion.", "The formation energy leaves out zero-point energy, which matters with so much hydrogen.", "An organic compound can lie far above the hull and still keep, since its bonds change only over high barriers.", "The groups are judged by their atoms' distances, and leave out bonds to metals.", "A label such as N1 counts that element's sites, in the structure's order.", "The formation energy is relative to N₂ molecules, H₂ molecules, antiferromagnetic δ-Mn (lower in r²SCAN+rVV10 than its usual form), graphite and O₂ molecules.", "Our list of phases has no other structure of this formula, so none was compared.", "Without a U, the gap in r²SCAN+rVV10 of a compound with moments on an open d shell can be several times too narrow.", "r²SCAN+rVV10 can choose the wrong magnetic order, or give one to a crystal that really has none."], "caution": "Some of these results are doubtful; see the notes after them.", "structure": {"cell": {"a": 7.488, "b": 9.703, "c": 10.762, "alpha": 84.64, "beta": 71.93, "gamma": 68.71}, "sites": [["N", "2i", 0.0009, 0.3173, 0.4101], ["N", "2i", 0.1868, 0.441, 0.7094], ["H", "2i", 0.0845, 0.8673, 0.079], ["H", "2i", 0.0972, 0.0699, 0.6439], ["H", "2i", 0.1929, 0.7286, 0.2158], ["H", "2i", 0.1489, 0.5824, 0.0273], ["H", "2i", 0.2154, 0.1124, 0.401], ["H", "2i", 0.2196, 0.3245, 0.8755], ["H", "2i", 0.299, 0.0288, 0.9901], ["H", "2i", 0.3022, 0.9923, 0.8323], ["H", "2i", 0.3416, 0.4348, 0.0326], ["H", "2i", 0.3446, 0.8761, 0.4865], ["H", "2i", 0.3721, 0.7412, 0.6906], ["H", "2i", 0.4566, 0.4812, 0.1994], ["H", "2i", 0.5241, 0.1165, 0.7578], ["Mn", "2i", 0.0728, 0.3519, 0.2001], ["C", "2i", 0.0251, 0.173, 0.6015], ["C", "2i", 0.0576, 0.8348, 0.8932], ["C", "2i", 0.0881, 0.9255, 0.9872], ["C", "2i", 0.0893, 0.1952, 0.4668], ["C", "2i", 0.1353, 0.7169, 0.3205], ["C", "2i", 0.1582, 0.5745, 0.5144], ["C", "2i", 0.2316, 0.586, 0.3777], ["C", "2i", 0.2573, 0.4461, 0.578], ["C", "2i", 0.2806, 0.3247, 0.7699], ["C", "2i", 0.2894, 0.9475, 0.9303], ["C", "2i", 0.4025, 0.4692, 0.3041], ["C", "2i", 0.4261, 0.3326, 0.5022], ["C", "2i", 0.4503, 0.2071, 0.7031], ["C", "2i", 0.4712, 0.8084, 0.925], ["C", "2i", 0.4957, 0.3468, 0.3642], ["C", "2i", 0.4778, 0.7891, 0.4309], ["O", "2i", 0.0328, 0.712, 0.9341], ["O", "2i", 0.0505, 0.881, 0.7827], ["O", "2i", 0.1995, 0.4955, 0.0782], ["O", "2i", 0.3627, 0.1907, 0.1545], ["O", "2i", 0.4479, 0.7049, 0.9994]], "relaxed_in": "r²SCAN+rVV10", "before_relaxation": {"source": "a measured one from the Crystallography Open Database", "space_group": "P-1", "cell": {"a": 7.655, "b": 9.7, "c": 11.09, "alpha": 84.07, "beta": 70.76, "gamma": 68.7}, "sites": [["N", "2i", 0.0114, 0.3013, 0.4055], ["N", "2i", 0.1776, 0.4583, 0.7089], ["H", "2i", 0.0884, 0.8756, 0.0681], ["H", "2i", 0.1027, 0.0718, 0.6265], ["H", "2i", 0.1609, 0.7455, 0.2433], ["H", "2i", 0.166, 0.579, 0.04], ["H", "2i", 0.2076, 0.107, 0.4094], ["H", "2i", 0.2269, 0.3367, 0.8535], ["H", "2i", 0.2881, 0.0267, 0.9749], ["H", "2i", 0.2939, 0.9856, 0.8404], ["H", "2i", 0.319, 0.438, 0.039], ["H", "2i", 0.3886, 0.8505, 0.4785], ["H", "2i", 0.4192, 0.7129, 0.6804], ["H", "2i", 0.427, 0.491, 0.2241], ["H", "2i", 0.4939, 0.1415, 0.7419], ["Mn", "2i", 0.0817, 0.336, 0.1944], ["C", "2i", 0.0378, 0.1591, 0.5917], ["C", "2i", 0.058, 0.8307, 0.9004], ["C", "2i", 0.0881, 0.9261, 0.9869], ["C", "2i", 0.0994, 0.1809, 0.4606], ["C", "2i", 0.1186, 0.7327, 0.3311], ["C", "2i", 0.145, 0.5904, 0.5191], ["C", "2i", 0.2149, 0.6024, 0.3852], ["C", "2i", 0.244, 0.4618, 0.5796], ["C", "2i", 0.2718, 0.3404, 0.7649], ["C", "2i", 0.2857, 0.95, 0.9264], ["C", "2i", 0.3813, 0.4841, 0.3125], ["C", "2i", 0.4081, 0.3489, 0.5042], ["C", "2i", 0.4335, 0.2223, 0.6985], ["C", "2i", 0.4662, 0.813, 0.9202], ["C", "2i", 0.4733, 0.3628, 0.3693], ["C", "2i", 0.4975, 0.773, 0.4323], ["O", "2i", 0.0197, 0.7159, 0.9469], ["O", "2i", 0.0635, 0.8677, 0.7892], ["O", "2i", 0.2009, 0.4895, 0.0784], ["O", "2i", 0.3703, 0.1809, 0.1547], ["O", "2i", 0.444, 0.7059, 0.9868]]}}, "values": {"formation_energy_eV_per_atom": -0.369, "energy_above_hull_meV_per_atom": 163, "cohesive_energy_eV_per_atom": 5.26, "band_gap_eV": 1.05, "gap_is_direct": false, "least_direct_gap_eV": 1.15, "density_g_per_cm3": 1.77, "volume_Å3_per_atom": 9.36, "magnetic_order": "ferromagnetic", "kind_of_order_is_decided_in_this_method": false, "net_moment_μB_per_formula_unit": 5.0, "covalent_groups_of_non_metals_per_formula_unit": {"C12H8N2": 2, "C8H6O8": 1, "H2O": 2}, "dimensions_of_bonding": 1, "is_polar": false, "nearest_neighbours_Å": {"H–O": 0.98, "H–C": 1.08, "C–O": 1.24, "N–C": 1.33, "C–C": 1.36, "Mn–O": 2.08}, "neighbours": {"N1 and N2": "2 C at 1.33 to 1.35 Å (119° apart) and 1 Mn at 2.18 to 2.26 Å", "H1, H2, H3, H5, H6, H7, H8, H10, H11, H12 and H13": "1 C at 1.08 to 1.10 Å", "H4 and H9": "1 O at 0.98 to 1.00 Å, facing 1 O at 1.62 to 1.69 Å (O–H···O 159 to 168°)", "Mn": "4 O (1 at 2.08, 2 at 2.10 and 1 at 2.71 Å) and 2 N at 2.18 and 2.26 Å", "C1, C5, C11, C13, C15 and C16": "1 H at 1.08 to 1.09 Å and 2 C at 1.36 to 1.43 Å (C–C–C 119 to 121°)", "C2 and C14": "2 O at 1.24 to 1.29 Å (122 to 126° apart) and 1 C at 1.52 Å", "C3": "1 H at 1.09 Å and 3 C (1 at 1.52, 1 at 1.53 and 1 at 1.54 Å)", "C4 and C9": "1 H at 1.09 Å, 1 N at 1.33 Å and 1 C at 1.40 Å (N–C–C 123°)", "C6 and C8": "1 N at 1.35 Å and 2 C at 1.41 to 1.43 Å", "C7 and C12": "3 C at 1.41 to 1.43 Å", "C10": "2 H at 1.09 and 1.10 Å (107° apart) and 2 C at 1.52 and 1.53 Å (C–C–C 114°)", "O1 and O4": "1 C at 1.27 to 1.29 Å and 1 Mn at 2.08 to 2.10 Å (C–O–Mn 106 to 131°)", "O2": "1 C at 1.24 Å and 1 Mn at 2.71 Å (C–O–Mn 78°)", "O3": "2 H at 0.98 and 1.00 Å (111° apart) and 1 Mn at 2.10 Å", "O5": "1 C at 1.25 Å"}, "shortest_distances_of_other_pairs_Å": {"Mn–C": 2.73}, "lowest_mixture_of_other_formulas": [{"formula": "C", "share_of_atoms": 0.432}, {"formula": "NH3·H2O", "space_group": "Pbca", "share_of_atoms": 0.378, "formation_energy_eV_per_atom": -0.675}, {"formula": "MnO(OH)", "space_group": "P2_1/c", "share_of_atoms": 0.108, "formation_energy_eV_per_atom": -1.754, "structure_is_from": "the Materials Project"}, {"formula": "H2O", "space_group": "R-3", "share_of_atoms": 0.081, "formation_energy_eV_per_atom": -1.067, "structure_is_from": "the Materials Project"}], "energy_above_that_mixture_meV_per_atom": 163}, "measured": ["Measured at an unlisted temperature: a = 7.655 Å, b = 9.700 Å, c = 11.090 Å, α = 84.07°, β = 70.76° and γ = 68.70° (Liu et al., CrystEngComm, 2008; COD 7201815). The relaxed volume is 4.4% smaller. In the measured cell, the relaxed fractional coordinates put every atom but H within 0.19 Å of its measured place, and every H within 0.36 Å. A measured place of H is often rough, above all where it was found with X-rays, which hardly see H and put it too near the atom that it is bonded to."], "notes_on_the_results": {"notes": ["DFT reaches this structure both by itself and after a learned potential has taken the relaxation's first steps. No distortion of lower symmetry was looked for, except any that an order of spins or orbitals brings, so the crystal may be unstable against one.", "The lowest orders that were compared lie within 1 meV per magnetic atom of each other, so in this method the crystal would order only below about 10 K, if at all, unless other pairs of spins couple more strongly.", "The strongest bonds, judged by their lengths, form chains, and the shortest contact between those is H–O at 1.69 Å. Between atoms other than H it is O–O at 2.66 Å.", "The magnetic order is undecided, since the lowest states are too close to rank with confidence.", "The gap depends on the order: in r²SCAN+rVV10 and on the same k-points, another state, with opposed spins and no net moment, has a gap that is 0.09 eV wider.", "The band gap runs from the top of the valence bands at the zone-boundary point k = (0, 0.5, −0.5) in the majority spin to the bottom of the conduction bands at the zone-boundary point k = (0, 0.5, 0) in the other. The least direct gap within one spin lies at the zone-boundary point k = (0, 0.5, −0.5). Here k is in the reciprocal axes of the conventional cell."]}, "run_times": {"relaxation_and_ground_state": ["The learned potential PET-OMat, first guess at the structure, which DFT may not use (74 atoms): 32 s on 4 vCPUs (Intel Xeon).", "r²SCAN+rVV10 single point, 24 runs (spin-polarised): from 16 s to 28 s (both of those: 74 atoms, 18 k-points, light settings) on 16 vCPUs (AMD EPYC), summing to 8.9 min.", "r²SCAN+rVV10 relaxation, 5 runs (74 atoms, spin-polarised): from 28 s (18 k-points, 2 steps) to 2.0 min (60 k-points, 2 steps) on 16 vCPUs (AMD EPYC), summing to 6.4 min.", "r²SCAN+rVV10 single point with band energies, 3 runs (74 atoms, 60 k-points, spin-polarised): from 64 s (bands at 15 k-points) to 1.9 min (bands at 96 k-points) on 16 vCPUs (AMD EPYC), summing to 4.3 min.", "Together these used 5.3 vCPU-hours."]}}